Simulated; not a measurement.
{"material": "amorphous SiO₂/largely crystalline HfO₂ with an oxide layer of 50% Tb and 50% Tm", "family": "dipole layers between amorphous silica and largely crystalline hafnia", "design": {"dopant": "Tb", "codopant": "Tm", "share": 50}, "added_cations_1e14_per_cm2": {"Tb": 3.63, "Tm": 3.63}, "method": "Learned potentials made this structure. NEP89 quenched the two films, and PET-MAD relaxed them, and then, with every mass set to 25 u, melted the middle of the stack at 5000 K, held it at 3200 K for 4.5 ps, cooled it to 1400 K in 9 ps and then to 100 K, and relaxed it. r²SCAN in our DFT code at 500 eV (PAW, Γ point, dipole correction) then relaxed it for up to 12 steps, towards 0.12 eV/Å. Atoms tagged 0 stayed where the potentials put them, and those tagged 2 moved as one body. The undoped stacks' and crystalline oxides' values were calculated beforehand in our DFT code, with the same PAW files. A threshold shift is the vacuum step of a blank, which is the same stack with a layer of HfO₂, less this stack's. The learned potential is poor for open 4f shells, so it melted Y in place of Tb, and only the DFT relaxation tells the two apart. There Tb is trivalent, with its 4f electrons held in the core, so their levels are left out of the gap. The learned potential is poor for open 4f shells, so it melted Lu in place of Tm, and only the DFT relaxation tells the two apart. There Tm is trivalent, with its 4f electrons held in the core, so their levels are left out of the gap.", "check_against_measurements": "This method missed its check: for six elements, differences between mean shifts were 0.32 V off, where 0.25 was allowed and predicting no change gives 0.44. That supports a large change's direction, and not its size. The other quantities are unchecked. No measured shift was compared for Tb. No measured shift was compared for Tm.", "limits": "There is no silicon channel, gate metal or fixed charge, and the layer was put at the interface by hand. The potentials have no explicit long-range electrostatics. PET-MAD's energies favour large dipoles more than r²SCAN's do, so it probably exaggerates differences between layers. The slab's free faces can set its gap. The melt's height is fixed by an assumed volume for each oxide, which the added thickness mostly repeats.", "note": "This is one small glass. Its step scatters from glass to glass by 0.6 to 1.2 V, depending on the layer, so only the mean of many is a prediction. A state's shares are as our DFT code divides it among the atoms, and another division would give other shares.", "caution": "Some of these results are doubtful; see the notes after them.", "zero_of_the_shifts": "The blank only adds HfO₂ to HfO₂, which should shift nothing, yet its vacuum step lies 0.26 ± 0.05 V from that of the stack with no layer, for an unknown cause. So the zero of these shifts is unsure by about that much, and those from the blank were mostly more negative than the measured ones.", "threshold_shift_of_all_cells_V": {"mean": -0.295, "standard_error": 0.077, "cells": 128, "mean_from_the_stack_with_no_layer": -0.03}, "r2SCAN": {"vacuum_step_hafnia_less_silica_eV": -0.535, "slab_gap_eV": 4.439, "highest_filled_state_shares": {"O": 0.95, "Si": 0.0, "Hf": 0.04, "Tb": 0.0, "Tm": 0.0}, "lowest_empty_state_shares": {"O": 0.63, "Si": 0.09, "Hf": 0.09, "Tb": 0.06, "Tm": 0.14}, "threshold_shift_V": -0.882, "largest_force_left_eV_per_angstrom": 0.087, "dopants": {"Tb": {"effective_coordination_number": 5.53, "oxygen_bond_angstrom": 2.301, "share_of_its_oxygens_on_Si": 0.55, "share_of_its_oxygens_on_Hf": 0.64}, "Tm": {"effective_coordination_number": 5.31, "oxygen_bond_angstrom": 2.215, "share_of_its_oxygens_on_Si": 0.5, "share_of_its_oxygens_on_Hf": 0.68}}, "Si_O_Si_bridges": 38, "oxygens_on_one_Si": 20, "O_O_bonds": 0}, "structure_from_the_learned_potentials": {"cell_angstrom": [10.5, 10.5, 29.0], "elements": "O O O O O O Si O O O O O Si Si O O Si O O Si O O Si Si O O O Si O Si Si O O O O O Si O O O Si O O Si Si Si O Si Si Si Si Si O O Si Si O O O O O Si O O Si O O O O O O O Hf O Hf Hf O Hf Hf Hf O Hf O O O O O O O Hf Hf O Hf Hf O O O O Hf O O O Hf O O O O Hf O O O O O Hf O O O Hf Hf Hf O Hf O O O Hf Hf O O O O O O O O O O Hf Hf O O O Hf O Tb Tm O O O Tm O O O Tb O O Tb O O Tm Tb O O Tm", "tags": "11011101000011110100001111110101011001101010001011111001111110011000000121112121222212212121211121221121211211122111211112222122112212222121112211111111111111111111", "positions_angstrom": [[2.099, 4.311, 11.672], [4.294, 2.02, 14.813], [5.738, 10.232, 6.186], [6.634, 2.631, 11.604], [9.862, 3.626, 11.66], [3.669, 5.368, 13.293], [6.43, 6.566, 7.414], [8.056, 5.594, 13.147], [1.25, 0.537, 7.299], [0.655, 1.933, 5.178], [3.642, 8.702, 6.624], [6.142, 5.999, 8.936], [3.878, 0.703, 15.708], [5.152, 6.866, 9.919], [10.047, 1.376, 8.992], [2.325, 0.816, 16.247], [0.728, 7.141, 7.815], [2.256, 1.922, 9.323], [9.621, 7.134, 5.268], [8.644, 1.46, 8.153], [10.139, 5.967, 7.572], [3.02, 0.403, 5.506], [3.07, 5.677, 11.809], [0.626, 4.088, 12.461], [6.558, 0.131, 10.581], [7.414, 3.135, 14.995], [8.024, 9.163, 12.266], [9.439, 6.458, 13.021], [0.461, 9.756, 5.073], [6.582, 9.342, 11.564], [0.999, 1.764, 8.335], [4.373, 5.802, 10.881], [2.16, 6.698, 7.162], [0.869, 7.421, 9.397], [5.358, 1.651, 20.297], [4.944, 6.432, 6.699], [1.363, 0.512, 5.682], [7.562, 2.212, 9.159], [8.259, 0.688, 16.071], [7.773, 0.113, 7.927], [3.642, 1.056, 9.46], [8.379, 9.39, 5.756], [3.937, 9.812, 14.922], [7.14, 9.61, 6.813], [4.124, 10.233, 6.563], [3.674, 7.267, 7.334], [2.05, 4.213, 19.937], [10.28, 2.947, 6.163], [0.807, 7.688, 10.976], [4.496, 8.919, 13.72], [2.444, 10.012, 11.892], [1.872, 5.581, 19.049], [7.386, 8.656, 15.412], [0.056, 8.493, 7.219], [9.87, 8.713, 5.766], [6.449, 1.747, 10.281], [2.163, 0.768, 12.868], [2.027, 6.849, 11.63], [9.346, 7.565, 14.183], [1.729, 6.81, 15.736], [5.135, 0.782, 16.7], [9.252, 5.818, 6.216], [8.962, 2.128, 6.701], [5.934, 8.028, 10.767], [8.583, 2.024, 15.249], [9.746, 4.379, 5.572], [3.961, 7.389, 8.93], [6.796, 8.162, 7.477], [7.65, 5.815, 6.621], [4.055, 0.388, 8.057], [0.745, 3.134, 7.479], [3.342, 10.446, 10.599], [5.255, 6.648, 22.397], [1.708, 1.631, 20.286], [8.474, 9.658, 14.195], [8.722, 5.799, 18.385], [5.254, 2.764, 23.87], [7.015, 8.312, 19.772], [3.504, 4.06, 23.5], [5.254, 0.274, 18.694], [1.755, 2.764, 23.873], [7.006, 9.311, 23.498], [0.005, 0.281, 22.112], [7.004, 2.81, 21.916], [3.277, 8.838, 12.657], [5.257, 8.016, 23.868], [5.254, 10.456, 23.922], [3.502, 1.463, 18.566], [3.502, 2.809, 21.915], [3.745, 2.982, 19.798], [3.504, 9.31, 23.498], [10.35, 9.714, 14.881], [7.002, 4.06, 23.5], [0.116, 2.94, 19.793], [1.551, 6.779, 20.158], [7.016, 4.394, 18.052], [3.504, 0.282, 22.108], [3.23, 6.332, 18.434], [8.752, 6.646, 22.398], [0.008, 8.06, 21.912], [8.694, 6.899, 20.239], [6.863, 1.834, 18.266], [0.005, 9.308, 23.499], [3.552, 9.454, 18.176], [3.506, 5.533, 22.111], [5.208, 6.891, 20.13], [5.182, 9.352, 20.165], [1.754, 6.646, 22.396], [2.737, 4.287, 15.386], [0.725, 4.958, 18.051], [8.816, 1.758, 20.214], [8.755, 8.015, 23.869], [8.754, 10.457, 23.927], [7.152, 3.102, 19.794], [8.882, 1.389, 13.731], [1.078, 9.242, 11.371], [0.005, 2.808, 21.918], [5.321, 5.547, 18.515], [10.419, 8.4, 19.768], [1.791, 0.363, 18.488], [10.114, 7.266, 18.174], [5.256, 1.397, 22.397], [3.506, 8.059, 21.913], [1.754, 5.206, 23.923], [5.254, 5.206, 23.925], [3.555, 6.108, 15.268], [1.754, 1.396, 22.4], [8.756, 2.765, 23.873], [8.989, 4.216, 19.643], [5.425, 4.244, 20.137], [8.751, 5.206, 23.926], [7.003, 5.532, 22.11], [4.279, 3.839, 17.982], [7.008, 8.061, 21.912], [1.754, 8.014, 23.867], [7.007, 0.284, 22.11], [1.755, 10.455, 23.925], [3.497, 8.226, 19.745], [0.003, 4.06, 23.502], [6.998, 6.917, 18.198], [0.166, 9.65, 17.864], [8.78, 9.473, 19.938], [8.756, 1.397, 22.401], [0.002, 5.532, 22.112], [0.558, 4.659, 15.815], [8.074, 3.386, 12.757], [5.266, 5.643, 16.266], [5.695, 9.656, 12.92], [9.084, 5.857, 16.308], [8.713, 0.439, 18.272], [6.904, 9.678, 18.297], [1.736, 9.382, 19.964], [4.884, 2.01, 9.846], [5.76, 2.951, 16.591], [0.18, 1.74, 18.244], [1.116, 3.086, 13.646], [0.819, 1.058, 14.62], [9.928, 7.073, 11.59], [4.871, 7.473, 14.333], [0.017, 7.999, 16.208], [7.177, 6.61, 15.268], [9.977, 2.726, 15.692], [0.19, 5.396, 13.424], [3.21, 3.224, 13.571]]}, "structure_after_r2SCAN": {"cell_angstrom": [10.5, 10.5, 29.0], "elements": "O O O O O O Si O O O O O Si Si O O Si O O Si O O Si Si O O O Si O Si Si O O O O O Si O O O Si O O Si Si Si O Si Si Si Si Si O O Si Si O O O O O Si O O Si O O O O O O O Hf O Hf Hf O Hf Hf Hf O Hf O O O O O O O Hf Hf O Hf Hf O O O O Hf O O O Hf O O O O Hf O O O O O Hf O O O Hf Hf Hf O Hf O O O Hf Hf O O O O O O O O O O Hf Hf O O O Hf O Tb Tm O O O Tm O O O Tb O O Tb O O Tm Tb O O Tm", "tags": "11011101000011110100001111110101011001101010001011111001111110011000000121112121222212212121211121221121211211122111211112222122112212222121112211111111111111111111", "positions_angstrom": [[2.258, 4.102, 11.515], [4.549, 1.668, 14.67], [5.738, 10.232, 6.186], [6.63, 2.532, 11.643], [10.073, 3.362, 11.565], [3.798, 5.113, 13.181], [6.43, 6.566, 7.414], [8.261, 5.356, 13.104], [1.25, 0.537, 7.299], [0.655, 1.933, 5.178], [3.642, 8.702, 6.624], [6.142, 5.999, 8.936], [4.172, 0.36, 15.586], [5.164, 6.86, 9.908], [10.045, 1.373, 8.982], [2.652, 0.523, 16.195], [0.728, 7.141, 7.815], [2.254, 1.878, 9.333], [9.621, 7.134, 5.268], [8.644, 1.46, 8.153], [10.139, 5.967, 7.572], [3.02, 0.403, 5.506], [3.169, 5.486, 11.736], [0.835, 3.842, 12.358], [6.619, 0.074, 10.568], [7.684, 2.888, 14.85], [8.183, 9.052, 12.141], [9.63, 6.216, 12.945], [0.461, 9.756, 5.073], [6.712, 9.264, 11.525], [0.999, 1.764, 8.335], [4.459, 5.727, 10.824], [2.16, 6.698, 7.162], [0.926, 7.423, 9.379], [5.773, 1.274, 20.116], [4.944, 6.432, 6.699], [1.363, 0.512, 5.682], [7.548, 2.195, 9.167], [8.551, 0.419, 15.9], [7.773, 0.113, 7.927], [3.634, 1.004, 9.467], [8.379, 9.39, 5.756], [4.073, 9.443, 14.848], [7.14, 9.61, 6.813], [4.124, 10.233, 6.563], [3.674, 7.267, 7.334], [2.461, 3.847, 19.76], [10.28, 2.947, 6.163], [0.906, 7.545, 10.973], [4.697, 8.641, 13.612], [2.612, 9.813, 11.868], [2.261, 5.211, 18.872], [7.592, 8.434, 15.25], [0.056, 8.493, 7.219], [9.87, 8.713, 5.766], [6.454, 1.682, 10.296], [2.435, 0.572, 12.864], [2.104, 6.647, 11.582], [9.589, 7.346, 14.083], [2.042, 6.481, 15.582], [5.484, 0.393, 16.506], [9.252, 5.818, 6.216], [8.962, 2.128, 6.701], [5.989, 7.995, 10.728], [8.85, 1.771, 15.097], [9.746, 4.379, 5.572], [3.961, 7.389, 8.93], [6.796, 8.162, 7.477], [7.65, 5.815, 6.621], [4.055, 0.388, 8.057], [0.745, 3.134, 7.479], [3.362, 10.317, 10.516], [5.666, 6.253, 22.209], [2.091, 1.257, 20.1], [8.728, 9.426, 14.085], [9.142, 5.435, 18.223], [5.665, 2.369, 23.682], [7.417, 7.939, 19.583], [3.916, 3.665, 23.312], [5.653, -0.105, 18.509], [2.166, 2.37, 23.685], [7.417, 8.916, 23.31], [0.416, -0.114, 21.924], [7.416, 2.416, 21.728], [3.509, 8.612, 12.502], [5.668, 7.621, 23.68], [5.666, 10.062, 23.734], [3.916, 1.095, 18.415], [3.914, 2.414, 21.728], [4.154, 2.614, 19.634], [3.916, 8.916, 23.31], [10.624, 9.467, 14.771], [7.414, 3.665, 23.312], [0.522, 2.594, 19.608], [1.947, 6.402, 19.98], [7.41, 4.041, 17.878], [3.916, -0.112, 21.92], [3.606, 5.967, 18.238], [9.164, 6.252, 22.21], [0.419, 7.666, 21.724], [9.081, 6.514, 20.044], [7.222, 1.476, 18.078], [0.416, 8.913, 23.311], [3.946, 9.082, 18.007], [3.917, 5.138, 21.923], [5.628, 6.521, 19.93], [5.583, 8.977, 19.981], [2.165, 6.252, 22.208], [3.115, 3.95, 15.268], [1.078, 4.58, 17.913], [9.215, 1.381, 20.01], [9.166, 7.62, 23.681], [9.165, 10.062, 23.739], [7.547, 2.727, 19.611], [9.143, 1.173, 13.576], [1.198, 9.07, 11.457], [0.417, 2.413, 21.73], [5.723, 5.182, 18.341], [10.83, 8.041, 19.604], [2.186, 0.018, 18.345], [10.54, 6.906, 18.015], [5.667, 1.002, 22.21], [3.917, 7.665, 21.726], [2.166, 4.811, 23.735], [5.665, 4.812, 23.737], [3.871, 5.794, 15.162], [2.166, 1.002, 22.212], [9.167, 2.371, 23.685], [9.382, 3.838, 19.463], [5.829, 3.875, 19.963], [9.162, 4.811, 23.738], [7.414, 5.138, 21.922], [4.64, 3.499, 17.831], [7.419, 7.666, 21.725], [2.165, 7.62, 23.679], [7.418, -0.11, 21.922], [2.167, 10.061, 23.738], [3.897, 7.855, 19.565], [0.415, 3.666, 23.314], [7.415, 6.571, 17.955], [0.538, 9.316, 17.718], [9.179, 9.096, 19.776], [9.168, 1.003, 22.213], [0.414, 5.138, 21.924], [0.906, 4.356, 15.644], [8.267, 3.168, 12.661], [5.604, 5.33, 16.129], [5.864, 9.518, 12.909], [9.486, 5.588, 16.138], [9.112, 0.088, 18.124], [7.32, 9.314, 18.125], [2.147, 9.011, 19.803], [4.872, 1.941, 9.908], [6.067, 2.59, 16.43], [0.583, 1.409, 18.052], [1.368, 2.892, 13.568], [1.095, 0.823, 14.639], [10.027, 6.878, 11.514], [5.099, 7.179, 14.154], [0.345, 7.689, 16.047], [7.486, 6.348, 15.272], [10.218, 2.472, 15.598], [0.388, 5.158, 13.303], [3.491, 2.9, 13.398]]}, "notes_on_the_results": {"known_limit": "Where our DFT code holds a lanthanide's 4f shell in the core, it uses pslibrary's PAW files with an added f projector. That projector was set by agreement with VASP, so a repeat in VASP isn't wholly independent. "}, "run_times": ["melt and quench of 2 cells with the learned potential PET-MAD, 64 runs (164 atoms): 1,967 to 5,433 s each on 4 vCPUs (AMD EPYC, Intel Xeon).", "r²SCAN relaxation in our DFT code, 128 runs (164 atoms): 155 to 978 s each on 16 vCPUs (AMD EPYC, Intel Xeon).", "HSE06 single point in our DFT code, 4 runs (164 atoms): 608 to 1,750 s each on 16 vCPUs (AMD EPYC, Intel Xeon)."]}